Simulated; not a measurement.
{"formula": "Ca4CuAuN2", "space_group": "Amm2", "property": "band gap", "method": {"name": "HSE06, without phonons or spin–orbit coupling, but for the values that name the coupling", "program": "dft", "known_error": "In our tests HSE06 closed several narrow gaps, of up to 0.3 eV, and an optical one of 0.75 eV. A zero can also be false where the real crystal has a lower symmetry."}, "notes": ["The calculation keeps the crystal's symmetry, so it could miss a gap that needs orbitals or charges to order, or atoms to pair."], "caution": "The crystal's structure or ground state is in some doubt; see the notes after the results.", "values": {"band_gap_eV": 0.0, "band_gap_with_spin_orbit_eV": 0.0}, "structure": {"cell": {"a": 4.809, "b": 3.563, "c": 18.093}, "sites": [["Ca", "2a", 0, 0, 0], ["Ca", "2a", 0, 0, 0.1804], ["Ca", "2b", 0.5, 0, 0.388], ["Ca", "2b", 0.5, 0, 0.5678], ["Cu", "2a", 0, 0, 0.8152], ["Au", "2b", 0.5, 0, 0.7517], ["N", "2a", 0, 0, 0.5916], ["N", "2b", 0.5, 0, 0.976]], "relaxed_in": "r²SCAN", "starting_structure": "a calculated one from the Open Quantum Materials Database"}, "ground_state": {"method": "r²SCAN", "program": "dft", "energy_above_hull_meV_per_atom": 56, "band_gap_eV": 0.0, "band_gap_with_spin_orbit_eV": 0.0, "magnetic_order": "none"}, "notes_on_the_results": {"notes": ["The valence and conduction bands overlap, by at least 0.17 eV.", "When HSE06 is made self-consistent with spin–orbit coupling, any gap is still under 0.05 eV.", "The remaining notes are on the crystal's structure and ground state.", "The ground state's bands, in r²SCAN, touch or overlap only slightly, and that functional can close a real gap."]}, "run_times": {"this_property": ["HSE06 single point with band energies (8 atoms, 120 k-points, bands at 8 k-points): 31 s on 16 vCPUs (AMD EPYC).", "HSE06 single point (8 atoms, 120 k-points): 24 s on 16 vCPUs (AMD EPYC).", "HSE06+SOC single point with band energies (8 atoms, 120 k-points, bands at 2 k-points): 5.2 min on 16 vCPUs (AMD EPYC).", "Together these used 99 vCPU-minutes."]}}